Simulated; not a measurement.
{"formula": "Cu2ZnSiS4", "space_group": "Pc", "property": "core-level binding energy in X-ray photoemission", "of": {"line": "Zn 2p3/2"}, "method": {"name": "HSE06 without the valence electrons' spin–orbit coupling, with a core electron taken out of one atom in a supercell of 32 atoms, and the valence electrons relaxed (ΔSCF)", "program": "dft", "known_error": "In our tests without moments, this calculation in HSE06 put 15 measured lines of elements past Ti too low by 0.4 to 2.8 eV, so only differences between one element's crystals should be set against measurements."}, "notes": ["The hole leaves the supercell charged. The DFT code adds 0.37 eV for its periodic images, with the electrons' permittivity of 6.6 to 6.9 that it gives in r²SCAN.", "Counted from the valence band's top, an energy tells as much of that top as of the atom's charge, and a spectrum that is counted from the Fermi level would lie higher.", "The energies are the calculation's own, with no measured line to set their scale. In the supercell, the DFT code's search for a lower state of the electrons was off. Satellites, vibrations and surfaces are left out.", "The remaining notes are on the crystal's structure and ground state.", "r²SCAN puts Cu's and Ag's filled d levels too high, so such a compound's gap is typically 0.6 to 1.1 eV too narrow, and can close."], "structure": {"cell": {"a": 6.112, "b": 6.368, "c": 9.575, "beta": 129.64}, "sites": [["Cu", "2a", 0, 0.1542, 0], ["Cu", "2a", 0.2458, 0.329, 0.7508], ["Zn", "2a", 0.747, 0.3254, 0.2467], ["Si", "2a", 0.5033, 0.1732, 0.499], ["S", "2a", 0.1566, 0.175, 0.5034], ["S", "2a", 0.3762, 0.3297, 0.2586], ["S", "2a", 0.6209, 0.1424, 0.9947], ["S", "2a", 0.8625, 0.3263, 0.7397]], "relaxed_in": "r²SCAN", "starting_structure": "a calculated one from the Materials Project"}, "values": {"binding_energy_from_the_valence_band_top_eV": 1018.68, "counted_from": "the valence band's top"}, "ground_state": {"method": "r²SCAN", "program": "dft", "energy_above_hull_meV_per_atom": 0, "magnetic_order": "none"}, "notes_on_the_results": {"notes": ["The same calculation in plain r²SCAN gives 1024.64 eV. Part of that difference is the core's own, and alike in all of the element's crystals."]}, "run_times": {"this_property": ["HSE06 single point (16 atoms, 16 k-points): 24 s on 16 vCPUs (AMD EPYC).", "r²SCAN DFPT permittivity and Born charges with their ground state (16 atoms, 72 k-points, further k-points of its own for the field's response): 43 s on 16 vCPUs (AMD EPYC).", "pydefect, image-charge correction: 1 s on 4 vCPUs (AMD EPYC).", "HSE06 ΔSCF core-level binding energy from a ground state and a spin-polarised core-hole run (32 atoms, 2×2×2 k-mesh): 15 min on 16 vCPUs (AMD EPYC).", "r²SCAN single point (16 atoms, 16 k-points): 14 s on 4 vCPUs (AMD EPYC).", "r²SCAN ΔSCF core-level binding energy from a ground state and a spin-polarised core-hole run (32 atoms, 2×2×2 k-mesh): 50 s on 16 vCPUs (AMD EPYC).", "Together these used 4.4 vCPU-hours."]}}